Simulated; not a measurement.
{"formula": "MgCd4S5", "space_group": "I-4", "property": "large polarons", "method": {"name": "r²SCAN+rVV10, by Fröhlich's model and Feynman's solution of it, from the band masses, the Born charges and the vibrations at Γ, with the response to a field in r²SCAN", "program": "dft", "known_error": "In our tests on six simple semiconductors and halides, the electrons' coupling lay within 20% of the value that follows from measurements in five (listed by Devreese, arXiv:cond-mat/0004497) and was half of it in CuCl (whose measured phonon we took from memory), and holes, edges of d or f bands and compounds of Pb, Bi or Po weren't tested."}, "notes": ["Masses are in electron masses, at the polar phonons' energy from each band edge, and α is the Fröhlich coupling. The model leaves out short-range forces, which can trap a carrier whatever its α.", "The remaining notes are on the crystal's structure and ground state.", "The gap in r²SCAN+rVV10 is typically 20 to 30% too narrow, by our tests."], "values": {"electron_frohlich_coupling": 0.643, "electron_polaron_binding_meV": 25, "electron_polaron_mass_m_e": 0.21, "hole_frohlich_coupling": 1.45, "hole_polaron_binding_meV": 56, "hole_polaron_mass_m_e": 1.3, "mean_longitudinal_polar_phonon_meV": 38}, "structure": {"cell": {"a": 9.181, "c": 5.81}, "sites": [["Mg", "2a", 0, 0, 0], ["Cd", "8g", 0.1005, 0.2981, 0.5008], ["S", "2c", 0, 0.5, 0.25], ["S", "8g", 0.0966, 0.8053, 0.7585]], "relaxed_in": "r²SCAN+rVV10", "starting_structure": "a calculated one, made by putting other elements into a structure from the Materials Project or the Crystallography Open Database and relaxing it with the learned potential PET-OMat"}, "ground_state": {"method": "r²SCAN+rVV10", "program": "dft", "energy_above_hull_meV_per_atom": 14, "magnetic_order": "none"}, "notes_on_the_results": {"notes": ["ε∞ is 5.04 and ε₀ is 8.23, and 1/ε∞ − 1/ε₀, as a mean over directions, is 0.0771. The longitudinal polar modes that screen most lie between 34 and 46 meV.", "Electrons, at Γ: the conductivity mass is 0.19, and α uses ⟨√m⟩² = 0.19. Summed over the polar modes, α is 0.64, and with a mean phonon of 38 meV the length √(ħ/2mω) is 22.9 Å. The polaron is bound by 24.6 meV, and its mass is 0.21.", "Holes, at Γ: the conductivity mass is 1.0, and α uses ⟨√m⟩² = 0.97, over 3 bands. Summed over the polar modes, α is 1.45, and with a mean phonon of 38 meV the length √(ħ/2mω) is 10.2 Å. The polaron is bound by 56.1 meV, and its mass is 1.3. By direction and band, the masses run from about 0.20 to 3.8 or more, so one mass stands for them only roughly."]}, "run_times": {"this_property": ["r²SCAN+rVV10 finite-difference Γ-point phonons with their ground state (10 atoms, 81 k-points): 60 s on 16 vCPUs (AMD EPYC).", "r²SCAN DFPT permittivity and Born charges with their ground state (10 atoms, 81 k-points, further k-points of its own for the field's response): 35 s on 16 vCPUs (AMD EPYC).", "r²SCAN+rVV10 single point with band energies (10 atoms, 45 k-points, bands at 49 k-points): 18 s on 4 vCPUs (AMD EPYC).", "Together these used 27 vCPU-minutes."]}}